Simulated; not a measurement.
{"formula": "ScZrS3", "space_group": "P-6c2", "property": "Bader charges", "method": {"name": "r²SCAN, with Bader's analysis of the density", "program": "our DFT code", "known_error": "In our tests on over 100 crystals, our DFT code's and VASP's mean charges of an element differed by 0.01 e in the median, and by about 0.3 e at most, in perchlorates, where our DFT code's match a calculation with all the electrons."}, "notes": ["A Bader charge is not an oxidation state: in a salt it's usually smaller, and in an alloy it also counts how the atoms share the space.", "Our own script averages the atoms' charges, and gives any maximum of the density on a bond between two like atoms of a non-metal or metalloid to those atoms.", "Electrons between the atoms, as in an electride, count as an atom's unless the density has a maximum there."], "values": {"mean_charges_e": {"Sc": 1.78, "Zr": 1.98, "S": -1.25}, "mean_basin_volumes_Å3": {"Sc": 10.2, "Zr": 13.1, "S": 28.8}}, "structure": {"cell": {"a": 6.357, "c": 6.282}, "sites": [["Sc", "2a", 0, 0, 0], ["Zr", "2c", "1/3", "2/3", 0], ["S", "6k", 0.0166, 0.3313, 0.25]], "relaxed_in": "r²SCAN", "starting_structure": "a calculated one from the Alexandria database"}, "ground_state": {"method": "r²SCAN", "program": "our DFT code", "energy_above_hull_meV_per_atom": 83, "magnetic_order": "none"}, "run_times": {"this_property": ["Our DFT code, r²SCAN single point with Bader charges (10 atoms, 8×8×8 k-mesh): 30 s on 4 vCPUs (Intel Xeon)."]}}